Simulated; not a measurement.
{"title": "A matched pair for the selective deposition of HfO₂: Hf(NMe₂)₄, with AcOH as the inhibitor, on Co(0001) and on HfO₂", "precursor": "Hf(NMe₂)₄ [tetrakis(dimethylamido)hafnium]", "inhibitor": "AcOH [acetic acid]", "co-reactant": "H₂O [water]", "series": ["Selective deposition: Hf(NMe₂)₄ [tetrakis(dimethylamido)hafnium], after AcOH [acetic acid], on two surfaces. The first is each member in turn, and the second is amorphous HfO₂ with 6.7 OH per nm²", "Selective deposition: Hf(NMe₂)₄ [tetrakis(dimethylamido)hafnium], after each inhibitor, on two surfaces. The first is bare Co(0001), and the second is amorphous HfO₂ with 6.7 OH per nm²"], "method": "Plane-wave PAW DFT, on periodic slabs. Learned potentials quenched any glass and proposed the poses and paths, and r²SCAN+rVV10 refined the lowest, so it gives the structures, bond lengths and charges. The other functionals' energies are single points on those structures, with hybrids only where the slab has a gap. A lower pose or path may exist, and only a few sorts of first reaction were searched. On a layer those were up to three sorts at what is left of the surface, and one attack on the inhibitor.", "known_errors": "Such calculations failed our test of whether they predict a measured selectivity. A kinetic rule, which we fixed beforehand, turned their energies into a call of growth on one surface, on the other, or with no selectivity. It was right for 22 of 50 published cases (44%), where always saying “no selectivity” is right for 25. Of the 25 selective cases it got 6 and had 3 backwards, and it called 9 of the other 25 selective. Where all the functionals agreed it was right for 19 of 38. On 24 further cases it got 11, as does that same guess. This tests the slabs, the energies and that rule together, and says nothing of any one energy's accuracy. The simpler comparisons of rates that are given here weren't tested themselves, and neither they nor the methods' agreement should be read as a forecast of whether or where a film grows. Each surface is one small, ideal patch, which is taken to stay as it is. A rate is that of the most reactive site that was found, however scarce, so a face with few such sites can seem as reactive as one with many. Steps, grain boundaries, dirt, later reactions, the precursor's decomposition in the gas and the growth of nuclei are left out, so a ratio of first steps' rates isn't a film's selectivity. This method's transition states missed our check against measurements: r²SCAN+rVV10 put 18 of 19, mostly of small molecules on silicon and metals, lower against the gas than experiments do, and was off by 0.38 eV on average (76% of their mean size, or 3.7 decades in a rate at 250 °C), and rev-vdW-DF2 by 0.30 eV (59%). A second check judged r²SCAN+rVV10's mean errors by pass marks that we fixed beforehand. Its measurements are mostly of small molecules, and its desorptions mostly of weakly bound ones, near 200 K. The 55 free-energy barriers to desorption from metals were 22% off, mostly too high, which passes, but is no better than guessing one value for all (rev-vdW-DF2 was 30% off, mostly too low, and misses). Without Au and Ag r²SCAN+rVV10's error is 32%, which would miss. The 31 on bare oxides and graphite were 18% off, which passes (rev-vdW-DF2 was 29% off, and misses). The 20 prefactors of desorption were 1.5 decades off, mostly too high, which only just passes, but is no better than guessing one value for all. The 16 free-energy barriers to a first reaction on metals were 26% off, mostly too low, which misses (rev-vdW-DF2 was 26% off, mostly too low, and misses). The 14 free-energy barriers to a layer's decomposition on metals were 51% off, mostly too high, which misses, and is no better than guessing one value for all (rev-vdW-DF2 was 50% off, and misses). The worst was four times too high, in a perfect layer that left its fragments no free site, and 3 more layers gave no value. The 10 chances that a precursor reacts at a collision were 4.2 decades off, too high in 8, which misses, and is no better than guessing one value for all (rev-vdW-DF2 was 4.0 decades off, too high in 8, and misses). About half of those references are our estimates from the dose that saturates a face, whereas the calculation is for its best site. The 12 chances that H₂ or CH₄ reacts at a collision with a metal were 1.6 decades off, too high in 12, which passes (rev-vdW-DF2 was 1.0 decades off, too high in 10, and passes). The 43 full layers' densities were 27% off, which misses. On metals the outcome was right for 42 of 43 molecules that react on heating, and 18 of 27 that leave whole, which misses. Another 5 of its slowest cases hadn't ended. No rate was checked for a precursor of Mo, Ru or Hf, on a native oxide, or for any precursor on a layer.", "definitions": "Energies are electronic ones, in eV, with no zero-point term. A binding energy, a top and a reaction energy count from the surface and the molecule apart, and are negative where they lie lower. A reaction's top is its highest saddle, or what stands in for one, and its products may lie higher still. Its barrier is that top above the whole molecule's bound state, as it's given. No barrier was searched between that state and the gas or a path's start, so the desorption barrier is taken as the binding's size. A reaction's values are those of the site where its path was followed, and its product may lie lower at another. A table of the fastest reaction's rates takes each method's own fastest at each temperature. But on a layer each reaction's way in from the gas was followed too, and gives the top where it's the harder step. A layer's loss counts from the intact layer, with any co-reactant apart. It's that of one of the better-held molecules, so a weaker one may go sooner, and the last ones later. A method that has no value for it is given r²SCAN+rVV10's in the fates. Those and the uptakes are a freshly dosed layer's, before any co-reactant. A star marks what is bound to the surface, and ·H a molecule or ligand that has taken up a hydrogen.", "rates": {"about": "Rates are by transition-state theory, from each named method's energies on r²SCAN+rVV10's structures, with a value for each temperature. The spread is the range of the methods' logarithms. rev-vdW-DF2 and optB88-vdW are close kin, so their agreement shows little. Gases are ideal, with their translation, rigid rotation, symmetry number and spin. Calculated vibrations are r²SCAN+rVV10's harmonic ones, of the whole molecule and of the surface's light atoms that it engages. A small imaginary one counts as real, and any under 50 cm⁻¹ is raised to that. Estimated vibrations come from a rule of ours, which turns a gas's rigid motions into soft vibrations and is fitted to calculated ones, so their prefactors are only typical ones. On 919 calculated states, most of them outside that fit, it misses the free energy's thermal part by 12% on average (about 13-fold in a rate at 280 °C), and by far more with bulky ligands, so it's shifted to match a like calculated state where there is one. For a bulky precursor that is bonded or reacting on an insulator's layer, that shift instead comes from fits of ours to how tightly its structure is held, made on about 4,000 calculated states. With each face left out in turn, they miss those states' thermal part by 5% on average (about threefold in a rate at 250 °C). They're less sure in the most crowded states, and at a top that is no saddle. On a conductor's layer the same fits are used, and are less sure, since they were made on insulators. They're corrected there by half of their mean miss on the clean face, for that precursor or else for others. Every site is taken to cover 0.2 nm², to match the calculated one, to ignore its neighbours and to trap each molecule that strikes it while it's empty. Desorption follows from that by detailed balance. “At once” marks a constant over kT/h, about 10¹³ s⁻¹, where this theory fails and no spread is given. A reaction's rate is how fast an unreacted site is converted for good, if that were its only reaction. A product can fall back until its by-product leaves, or until a further step uses it up, which is assumed to take a second. Only the time that a site spends unreacted is counted, so a rate can exceed that step's. A reaction with no barrier, whose product lies below the bound molecule, is taken straight from the gas, with no wait as that molecule, so its rate is an upper limit. A layer's group that leaves as a molecule counts as lost only once it's in the gas. An H atom that splits off an arriving molecule on a metal is assumed not to return. The rate includes the wait for a molecule, so it can't exceed the collisions, and methods that all reach that limit may still differ on the barrier. Tunnelling, other conformers and a weakly bound molecule's free gliding are left out, so the spread isn't the whole error. These are single steps on an ideal face, and not rates of growth.", "celsius": [150, 250, 350], "pressures_Pa": {"precursor": 10, "inhibitor": 100, "co-reactant": 100}}, "surfaces": {"Co(0001)": {"is": "bare Co(0001)", "work_function_eV": {"r²SCAN+rVV10": 5.11}}, "HfO₂": {"is": "amorphous HfO₂ with 6.7 OH per nm²", "note": "This is one patch of 1.2 nm² of one glass, whose sites differ from each other and from other patches'.", "slab's_band_edges_from_the_vacuum_eV": {"r²SCAN+rVV10": {"highest_filled": -5.69, "lowest_empty": -1.4}, "HSE06-D3(BJ)": {"highest_filled": -6.39, "lowest_empty": -1.07}}}}, "precursor_on_the_clean_surfaces": {"HfO₂": {"cell": "1.19 nm², 105 atoms before the gas, 1×1 k-points and 540 eV", "doubts": ["Some of these results are doubtful; see the notes after them."], "whole_molecule": {"held_by": "1 bond between its Hf and the face's O, 1 bond between its N and the face's Hf and 1 hydrogen bond between its N and the face's H", "shortest_distances_Å": {"its Hf to the face's O": 2.13, "its N to the face's Hf": 2.33, "its N to the face's H": 1.88}, "its_most_stretched_bond": "Hf–N, by 11%", "bader_charge_of_the_bound_molecule_e": 0.07, "binding_energy_eV": {"r²SCAN+rVV10": -2.19, "rev-vdW-DF2": -1.83, "optB88-vdW": -2.14, "HSE06-D3(BJ)": -2.18, "ωB97M-V": -2.24, "spread": "0.41 eV (19%)"}, "vibrations": "calculated", "desorption": {"log10_rate_constant_per_second": {"r²SCAN+rVV10": [-2.5, 2.2, 5.5], "rev-vdW-DF2": [1.7, 5.7, 8.3], "optB88-vdW": [-1.9, 2.7, 5.9], "HSE06-D3(BJ)": [-2.4, 2.3, 5.5], "ωB97M-V": [-3.2, 1.7, 5.0], "spread": [4.9, 4.0]}}}, "fastest_reaction_by_r²SCAN+rVV10_at_250_C": {"equation": "O–H* + Hf(NMe₂)₄ → O–Hf(NMe₂)₃* + HNMe₂", "doubts": ["Some of these results are doubtful; see the notes after them."], "sort": "exchange of its NMe₂ with the face's O–H", "lengths_at_its_top_Å": {"O–H, parting": 1.1, "H–N, forming": 1.5, "Hf–O, forming": 2.56}, "barrier_eV": {"r²SCAN+rVV10": 0.13, "rev-vdW-DF2": 0.16, "optB88-vdW": 0.12, "HSE06-D3(BJ)": 0.13, "ωB97M-V": 0.11, "spread": "0.05 eV (38%)"}, "desorption_barrier_of_the_by_product_eV": {"r²SCAN+rVV10": 1.08, "rev-vdW-DF2": 0.94, "optB88-vdW": 1.08, "HSE06-D3(BJ)": 0.92, "ωB97M-V": 1.17, "spread": "0.25 eV (23%)"}, "vibrations": "calculated and estimated", "notes_on_the_results": {"doubts": ["Another proposed path, which might be lower, came to nothing in DFT."]}}, "log10_rate_of_the_fastest_reaction_per_site_per_second": {"r²SCAN+rVV10": [4.1, 4.1, 4.0], "rev-vdW-DF2": [4.1, 4.1, 3.9], "optB88-vdW": [4.1, 4.1, 4.0], "HSE06-D3(BJ)": [4.1, 4.1, 4.0], "ωB97M-V": [4.1, 4.1, 4.0], "spread": [0.0, 0.0, 0.1]}, "other_reactions": [{"equation": "Hf(NMe₂)₄ → HfC₈H₂₄N₄(H)*, with what it took from the face in brackets", "no_result": "DFT followed it, but its top, its product or its rate was unsound, so its values are left out. As calculated it wasn't clearly faster than those that are given, though it might be."}, {"equation": "Hf(NMe₂)₄ → Hf(NMe₂)₃* + NMe₂*", "no_result": "DFT followed it, but its top, its product or its rate was unsound, so its values are left out. As calculated it wasn't clearly faster than those that are given, though it might be."}], "notes_on_the_results": {"doubts": ["The face has rearranged under the bound molecule, in that 1 of its Hf–O bonds parted. The binding includes that, and no barrier to it was searched for."]}}, "Co(0001)": "It isn't given here."}, "inhibitor_on_the_clean_surfaces": {"Co(0001)": {"cell": "0.84 nm², 64 atoms before the gas, 3×3 k-points and 540 eV", "whole_molecule": {"held_by": "1 bond between its O and the face's Co", "shortest_distances_Å": {"its O to the face's Co": 2.03}, "its_most_stretched_bond": "O–H, by 3%", "bader_charge_of_the_bound_molecule_e": -0.06, "binding_energy_eV": {"r²SCAN+rVV10": -0.87, "rev-vdW-DF2": -0.72, "optB88-vdW": -0.77, "spread": "0.15 eV (17%)"}, "vibrations": "calculated", "desorption": {"log10_prefactor_per_second_at_250_C": 16.5, "log10_rate_constant_per_second": {"r²SCAN+rVV10": [7.0, 8.9, 10.1], "rev-vdW-DF2": [8.8, 10.3, 11.3], "optB88-vdW": [8.2, 9.8, 10.9], "spread": [1.8, 1.4, 1.2]}}}, "fastest_reaction_by_r²SCAN+rVV10_at_250_C": {"equation": "AcOH → OAc* + H*, by O–H scission", "doubts": ["Some of these results are doubtful; see the notes after them."], "sort": "scission of its O–H bond", "lengths_at_its_top_Å": {"O–H, parting": 1.31}, "bader_charge_of_the_gas's_atoms_at_its_end_e": -1.03, "barrier_eV": {"r²SCAN+rVV10": 0.25, "rev-vdW-DF2": 0.47, "optB88-vdW": 0.5, "spread": "0.25 eV (100%)"}, "top_eV": {"r²SCAN+rVV10": -0.61, "rev-vdW-DF2": -0.25, "optB88-vdW": -0.26, "spread": "0.36 eV (59%)"}, "reaction_energy_eV": {"r²SCAN+rVV10": -1.79, "rev-vdW-DF2": -1.4, "optB88-vdW": -1.46, "spread": "0.39 eV (22%)"}, "vibrations": "calculated", "log10_prefactor_per_second_at_250_C": 12.6, "notes_on_the_results": {"doubts": ["Its reaction energy is that of a lower form of the product, to which no way was calculated."]}}, "log10_rate_of_the_fastest_reaction_per_site_per_second": {"r²SCAN+rVV10": [5.5, 5.5], "rev-vdW-DF2": [5.2, 4.7, 4.2], "optB88-vdW": [5.3, 4.8, 4.3]}, "other_reactions": [{"equation": "AcOH → C₂H₃O₂* + H*, by C–H scission", "doubts": ["Some of these results are doubtful; see the notes after them."], "r²SCAN+rVV10": {"reaction_energy_eV": -1.09}, "notes_on_the_results": {"doubts": ["Its reaction energy is that of a lower form of the product, to which no way was calculated."]}}]}, "HfO₂": {"cell": "1.19 nm², 105 atoms before the gas, 1×1 k-points and 540 eV", "whole_molecule": {"held_by": "1 bond between its O and the face's Hf and 1 hydrogen bond between its H and the face's O", "shortest_distances_Å": {"its O to the face's Hf": 2.34, "its H to the face's O": 1.51}, "its_most_stretched_bond": "O–H, by 7%", "bader_charge_of_the_bound_molecule_e": -0.03, "binding_energy_eV": {"r²SCAN+rVV10": -1.33, "rev-vdW-DF2": -1.14, "optB88-vdW": -1.29, "HSE06-D3(BJ)": -1.31, "ωB97M-V": -1.31, "spread": "0.19 eV (14%)"}, "vibrations": "calculated", "desorption": {"log10_prefactor_per_second_at_250_C": 17.5, "log10_rate_constant_per_second": {"r²SCAN+rVV10": [2.5, 7.3], "rev-vdW-DF2": [4.8, 7.2, 8.9], "optB88-vdW": [3.0, 5.8, 7.7], "HSE06-D3(BJ)": [2.8, 5.6, 7.5], "ωB97M-V": [2.7, 5.6, 7.5]}}}, "fastest_reaction_by_r²SCAN+rVV10_at_250_C": {"equation": "OH* + AcOH → OAc* + H₂O", "sort": "condensation of its O–H with the face's O–H group", "lengths_at_its_top_Å": {"O–H, parting": 1.2, "H–O, forming": 1.23, "Hf–O, forming": 2.49}, "barrier_eV": {"r²SCAN+rVV10": 0.17, "rev-vdW-DF2": 0.2, "optB88-vdW": 0.23, "HSE06-D3(BJ)": 0.21, "ωB97M-V": 0.27, "spread": "0.10 eV (59%)"}, "top_eV": {"r²SCAN+rVV10": -1.16, "rev-vdW-DF2": -0.94, "optB88-vdW": -1.06, "HSE06-D3(BJ)": -1.1, "ωB97M-V": -1.04, "spread": "0.22 eV (19%)"}, "reaction_energy_with_the_by_product_in_the_gas_eV": {"r²SCAN+rVV10": -0.66, "rev-vdW-DF2": -0.55, "optB88-vdW": -0.63, "HSE06-D3(BJ)": -0.63, "ωB97M-V": -0.67, "spread": "0.12 eV (18%)"}, "desorption_barrier_of_the_by_product_eV": {"r²SCAN+rVV10": 0.53, "rev-vdW-DF2": 0.41, "optB88-vdW": 0.46, "HSE06-D3(BJ)": 0.51, "ωB97M-V": 0.46, "spread": "0.12 eV (23%)"}, "vibrations": "calculated and estimated", "log10_prefactor_per_second_at_250_C": 13.1}, "log10_rate_of_the_fastest_reaction_per_site_per_second": {"r²SCAN+rVV10": [5.5, 5.5], "rev-vdW-DF2": [5.5, 5.5], "optB88-vdW": [5.5, 5.5], "HSE06-D3(BJ)": [5.5, 5.5], "ωB97M-V": [5.5, 5.5]}, "other_reactions": [{"equation": "AcOH → OAc* + H*, by O–H scission", "r²SCAN+rVV10": {"reaction_energy_eV": -1.57}, "notes_on_the_results": {"doubts": ["No barrier was found.", "At 250 °C its product mostly falls back."]}}]}}, "inhibitor_layers": {"Co(0001)": {"form": "a layer of C₂H₃O₂ from AcOH, held by O–Co bonds (AcOH → C₂H₃O₂* + ½ H₂)", "molecules_in_the_cell": 10, "molecules_per_nm2": 6.8, "height_Å": 4.5, "bonds_to_the_face": {"O–Co": {"for_each_molecule": 2.7, "mean_Å": 2.07}}, "share_of_the_face_hidden_from_above": 0.98, "widest_opening_from_above_Å": 0.8, "widest_opening_with_one_missing_Å": 2.3, "energy_of_adding_the_first_eV": {"r²SCAN+rVV10": -1.2, "rev-vdW-DF2": -0.88, "optB88-vdW": -0.98, "spread": "0.32 eV (27%)"}, "loss_by_heat": {"equation": "C₂H₃O₂* → C₂H₃O* + O*", "doubts": ["An acid's layer on a metal may also decompose by C–H scission, which wasn't searched, and so may go far sooner than this.", "Some of these results are doubtful; see the notes after them."], "top_eV": {"r²SCAN+rVV10": 1.26, "rev-vdW-DF2": 1.05, "optB88-vdW": 1.11, "spread": "0.21 eV (17%)"}, "reaction_energy_eV": {"r²SCAN+rVV10": 1.1, "rev-vdW-DF2": 0.98, "optB88-vdW": 1.02, "spread": "0.12 eV (11%)"}, "vibrations": "calculated and estimated", "log10_rate_of_crossing_its_top_per_molecule_per_second": {"r²SCAN+rVV10": [-1.2, 1.5, 3.4], "rev-vdW-DF2": [1.4, 3.6, 5.2], "optB88-vdW": [0.6, 3.0, 4.7], "spread": [2.6, 2.1, 1.8]}, "notes_on_the_results": {"doubts": ["By r²SCAN+rVV10 at 250 °C its product mostly falls back, so its rate of crossing is an upper limit on its decomposing by this path.", "In C₂H₃O₂* → C₂H₃O* + O* nothing was followed to the gas. Its products lie where the path ended, which may be far above their lowest places. So the molecule may decompose nearly as fast as it crosses that top."]}}, "loss_by_H₂O": {"equation": "C₂H₃O₂* + H₂O → AcOH + OH*", "doubts": ["An estimate of a top's vibrations is raised by 0.13 eV at 500 K, which is the median excess of the calculated ones in like losses.", "Some of these results are doubtful; see the notes after them."], "top_eV": {"r²SCAN+rVV10": -0.02, "rev-vdW-DF2": -0.02, "optB88-vdW": -0.04, "spread": "0.02 eV"}, "reaction_energy_with_the_by_product_in_the_gas_eV": {"r²SCAN+rVV10": 0.43, "rev-vdW-DF2": 0.03, "optB88-vdW": 0.16, "spread": "0.40 eV (93%)"}, "vibrations": "calculated and estimated", "log10_rate_per_molecule_per_second": {"r²SCAN+rVV10": [1.6, 1.8, 2.0], "rev-vdW-DF2": [1.6, 1.8, 2.0], "optB88-vdW": [1.9, 2.0, 2.2], "spread": [0.3, 0.2, 0.2]}, "notes_on_the_results": {"doubts": ["A constrained structure stands in for its transition state, so its rate is rough."]}}}, "HfO₂": {"height_Å": 2.2, "bonds_to_the_face": {"C–Hf": {"for_each_molecule": 0.2, "mean_Å": 2.74}, "O–Hf": {"for_each_molecule": 2.4, "mean_Å": 2.26}}, "share_of_the_face_hidden_from_above": 0.95, "widest_opening_with_one_missing_Å": 1.4, "energy_of_adding_the_first_eV": {"r²SCAN+rVV10": -0.66, "rev-vdW-DF2": -0.55, "optB88-vdW": -0.63, "HSE06-D3(BJ)": -0.63, "ωB97M-V": -0.67, "spread": "0.12 eV (18%)"}, "loss_by_H₂O": {"equation": "C₂H₃O₂* + H₂O → AcOH + OH*", "doubts": ["Where a top has no imaginary vibration, its softest one is taken as the reaction's.", "Some of these results are doubtful; see the notes after them."], "top_eV": {"r²SCAN+rVV10": 0.53, "rev-vdW-DF2": 0.6, "optB88-vdW": 0.54, "HSE06-D3(BJ)": 0.61, "ωB97M-V": 0.56, "spread": "0.08 eV (15%)"}, "reaction_energy_with_the_by_product_in_the_gas_eV": {"r²SCAN+rVV10": 0.88, "rev-vdW-DF2": 0.72, "optB88-vdW": 0.86, "ωB97M-V": 0.97}, "vibrations": "calculated", "log10_rate_per_molecule_per_second": {"r²SCAN+rVV10": [-5.6, -4.2, -3.2], "rev-vdW-DF2": [-6.4, -4.9, -3.8], "optB88-vdW": [-5.7, -4.3], "HSE06-D3(BJ)": [-6.5, -5.0, -3.9], "ωB97M-V": [-6.0, -4.5, -3.5]}, "notes_on_the_results": {"doubts": ["Another proposed path, which might be lower, came to nothing in DFT.", "Its top has no imaginary vibration among the atoms that were moved, so it's very flat, or needs more of the face to move.", "The layer is crowded, in that its weakest molecule gains 0.8 eV less than a lone one in r²SCAN+rVV10. Any one molecule's loss can relieve that, so a fast loss may only thin the layer."]}}, "notes_on_the_results": {"doubts": ["At 200 °C, with the inhibitor at 100 Pa and what it gives off at 0.1 Pa, this layer's free energy is about 0.3 eV a cell above that of a layer of 7 molecules, by r²SCAN+rVV10 and a lone molecule's thermal terms. So it would fill only with more of the inhibitor, or less of that gas."]}}}, "precursor_on_a_full_layer": {"Co(0001)": {"note": "These take the layer as given, though r²SCAN+rVV10 doesn't show it to stay at 250 or 350 °C.", "cell": "1.47 nm², with 182 atoms in the slab and its layer, 2×2 k-points and a cutoff of 540 eV", "whole_molecule": {"held_by": "no bond or hydrogen bond, going by distances", "shortest_distances_Å": {"its H to an inhibitor's H": 2.2}, "height_of_its_Hf_above_the_undisturbed_layer's_highest_heavy_atom_Å": 4.3, "bader_charge_of_the_bound_molecule_e": 0.01, "binding_energy_eV": {"r²SCAN+rVV10": -0.47, "rev-vdW-DF2": -0.56, "optB88-vdW": -0.82, "spread": "0.35 eV (74%)"}, "vibrations": "estimated", "desorption": {"log10_rate_constant_per_second": {"r²SCAN+rVV10": ["at once", "at once", "at once"], "rev-vdW-DF2": ["at once", "at once", "at once"], "optB88-vdW": [10.7, 12.3, "at once"]}}}, "fastest_reaction_by_r²SCAN+rVV10_at_250_C": {"equation": "Hf(NMe₂)₄ → C₈H₂₃HfN₄* + H*, by C–H scission", "doubts": ["Some of these results are doubtful; see the notes after them."], "sort": "scission of one of its C–H bonds", "lengths_at_its_top_Å": {"C–H, parting": 1.72}, "barrier_eV": {"r²SCAN+rVV10": 1.86, "rev-vdW-DF2": 1.96, "optB88-vdW": 1.89, "spread": "0.10 eV (5%)"}, "top_eV": {"r²SCAN+rVV10": 1.38, "rev-vdW-DF2": 1.4, "optB88-vdW": 1.07, "spread": "0.33 eV (24%)"}, "reaction_energy_eV": {"r²SCAN+rVV10": 0.73, "rev-vdW-DF2": 0.52, "optB88-vdW": 0.16, "spread": "0.57 eV (78%)"}, "vibrations": "estimated", "log10_prefactor_per_second_at_250_C": 10.4, "notes_on_the_results": {"doubts": ["By r²SCAN+rVV10 at 250 °C its H could return within a second, so its rate holds only if that H is carried off.", "Its product has a HfC₈H₂₃N₄ with no bond to the face or the layer. Whether that would stay wasn't calculated.", "The search moved inhibitors by up to 3.2 Å across the face, and the energies include that. No barrier to those moves was calculated, so the layer may block more than this shows."]}}, "log10_rate_of_the_fastest_reaction_per_site_per_second": {"r²SCAN+rVV10": [-20.6, -17.6, -15.6], "rev-vdW-DF2": [-20.8, -17.8, -15.7], "optB88-vdW": [-16.9, -14.6, -13.0], "spread": [3.9, 3.2, 2.7]}}, "HfO₂": {"cell": "1.19 nm², with 145 atoms in the slab and its layer, 1×1 k-points and a cutoff of 540 eV", "whole_molecule": {"held_by": "bonding of its Hf to an inhibitor's O", "shortest_distances_Å": {"its Hf to an inhibitor's O": 2.33}, "height_of_its_Hf_above_the_undisturbed_layer's_highest_heavy_atom_Å": 1.8, "bader_charge_of_the_bound_molecule_e": 0.0, "binding_energy_eV": {"r²SCAN+rVV10": -1.04, "rev-vdW-DF2": -0.87, "optB88-vdW": -1.19, "HSE06-D3(BJ)": -1.01, "ωB97M-V": -1.14, "spread": "0.32 eV (31%)"}, "vibrations": "estimated", "desorption": {"log10_prefactor_per_second_at_250_C": 20.9, "log10_rate_constant_per_second": {"r²SCAN+rVV10": [9.7, 11.8, "at once"], "rev-vdW-DF2": [11.7, "at once", "at once"], "optB88-vdW": [7.9, 10.4, 12.1], "HSE06-D3(BJ)": [10.1, 12.2, "at once"], "ωB97M-V": [8.6, 10.9, 12.5], "spread": [3.8, null, null]}}}, "reactions": "The layer leaves no site for exchange of its NMe₂ with the face's O–H. The layer leaves no site for a reaction in which the face's O–H bond parts. The clean face's reaction Hf(NMe₂)₄ → Hf(NMe₂)₃* + NMe₂* wasn't searched here. The products of an attack at the O that anchors the inhibitor, with a ligand going to the face's Hf didn't keep their bonds as DFT relaxed them."}}, "precursor_on_a_layer_with_one_molecule_missing": {"Co(0001)": {"note": "These take the layer as given, though r²SCAN+rVV10 doesn't show it to stay at 250 or 350 °C.", "cell": "1.47 nm², with 175 atoms in the slab and its layer, 2×2 k-points and a cutoff of 540 eV", "doubts": ["Some of these results are doubtful; see the notes after them."], "whole_molecule": {"held_by": "no bond or hydrogen bond, going by distances", "shortest_distances_Å": {"its H to an inhibitor's H": 2.22}, "height_of_its_Hf_above_the_undisturbed_layer's_highest_heavy_atom_Å": 3.9, "bader_charge_of_the_bound_molecule_e": 0.01, "binding_energy_eV": {"r²SCAN+rVV10": -0.61, "rev-vdW-DF2": -0.73, "optB88-vdW": -0.99, "spread": "0.38 eV (62%)"}, "vibrations": "estimated", "desorption": {"log10_rate_constant_per_second": {"r²SCAN+rVV10": ["at once", "at once", "at once"], "rev-vdW-DF2": [11.7, "at once", "at once"], "optB88-vdW": [8.6, 10.6, 12.0]}}}, "fastest_reaction_by_r²SCAN+rVV10_at_250_C": {"equation": "Hf(NMe₂)₄ → C₈H₂₃HfN₄* + H*, by C–H scission", "doubts": ["Some of these results are doubtful; see the notes after them."], "sort": "scission of one of its C–H bonds", "lengths_at_its_top_Å": {"C–H, parting": 1.86}, "barrier_eV": {"r²SCAN+rVV10": 1.33, "rev-vdW-DF2": 1.59, "optB88-vdW": 1.5, "spread": "0.26 eV (20%)"}, "vibrations": "estimated", "log10_prefactor_per_second_at_250_C": 10.8, "notes_on_the_results": {"doubts": ["By r²SCAN+rVV10 at 250 °C its H could return within a second, so its rate holds only if that H is carried off.", "Its saddle wasn't followed down to the reactants and the products.", "Its product has a HfC₈H₂₃N₄ with no bond to the face or the layer. Whether that would stay wasn't calculated."]}}, "notes_on_the_results": {"doubts": ["The search moved inhibitors by up to 2.0 Å across the face, and the energies include that. No barrier to those moves was calculated, so the layer may block more than this shows."]}}}, "comparison": {"about": "These are calculated steps on ideal slabs, and no forecast of whether or where a film grows, even where the methods agree. A rule that we built on such steps called 22 of 50 published cases of selective deposition rightly (44%), where always saying “no selectivity” gets 25. What follows comes from the same states as the rates above. The precursor's uptake is how often an empty site gains it for at least a second. Where the bound molecule stays that long, every collision is assumed to count, less any that a calculated saddle before that state turns back. Otherwise it's the collisions times the chance of its likeliest reaction that leaves its central atom there. It has a range where a product can fall back or carry that atom off, or where the whole molecule, if it ignored its neighbours, would fill most sites but leaves within a second, as the further step that uses that state up takes a second or no time. Where r²SCAN+rVV10 has a by-product leave within that second, its calculated exit is the further step, and gives no range. By our own criterion the inhibitor stays where a lone molecule takes the layer's form within 100 s at 100 Pa, and then can't return to the gas within a second. A form that loses an H to a metal, or an acidic one to a bare metallic nitride's N or a metal's adsorbed O (whose hop to the metal is assumed), stays instead unless it's over 0.2 eV uphill in free energy, with that H adsorbed or gone as H₂ at 0.1 Pa, and always where we lack the H's energy. The layer is then taken to be complete, unless heat removes one of its molecules, or takes one over the top of a scission on a metal (other than a β hydrogen's), within a second, which may only thin it, and the precursor then has no rate. Nor has it where a form that wouldn't last crosses such a top, or loses one of two fragments other than H, sooner than it returns to the gas. Otherwise, where no form stays the surface is taken to be clean, though a few molecules may still break there, and where only another form does, whose layer wasn't calculated, the precursor has no rate. A layer is full by our own cut-off on what a further molecule gains, and a missing molecule's site is as it was before the inhibitor came. Further bonds, cross-links and reactions of a molecule's leftover ligands are left out, and only a few sorts of loss were searched. A form that has given off a by-product is assumed not to return, though on a hydroxylated oxide it might, by taking a neighbouring OH's proton.", "the_inhibitor's_fate": {"Co(0001)": {"note": "These leave out a possible way of decomposing, which wasn't searched.", "r²SCAN+rVV10": ["stays", "thins or decomposes", "thins or decomposes"], "rev-vdW-DF2": ["may decompose", "thins or decomposes", "thins or decomposes"], "optB88-vdW": ["may decompose", "thins or decomposes", "thins or decomposes"]}, "HfO₂": {"note": "These leave out its decomposition, which has no calculated rate.", "r²SCAN+rVV10": ["stays but may not fill its layer", "stays but may not fill its layer", "stays but may not fill its layer"], "rev-vdW-DF2": ["stays but may not fill its layer", "stays but may not fill its layer", "stays but may not fill its layer"], "optB88-vdW": ["stays", "stays", "stays"], "HSE06-D3(BJ)": ["stays but may not fill its layer", "stays but may not fill its layer", "stays but may not fill its layer"], "ωB97M-V": ["stays but may not fill its layer", "stays but may not fill its layer", "stays"]}}, "at_250_C": {"the inhibitor": "By r²SCAN+rVV10, on Co(0001) the inhibitor thins or decomposes, and on HfO₂ it stays but may not fill its layer. On Co(0001) heat breaks up a better-held molecule of the layer in very roughly 10^-2 s (C₂H₃O₂* → C₂H₃O* + O*, +1.1 eV), though its fragments may rejoin. What that leaves can differ from the calculated gap. On Co(0001) H₂O removes a better-held molecule of the layer in very roughly 10^-2 s (C₂H₃O₂* + H₂O → AcOH + OH*, +0.4 eV). What that leaves can differ from the calculated gap. On HfO₂ the full layer's free energy is about 0.3 eV a cell above that of 7 of its 8 molecules, with its by-product at 0.1 Pa, so it may not fill. On HfO₂ no rate is given for the layer's loss by heat. The film's own surface is like HfO₂, so in this model further doses of the inhibitor would fare on the film as they do there."}}, "run_times": {"about": "Measured hours of all the calculations that this pair draws on, most of which other records share. A card is a GPU.", "programs": ["dft", "dft", "PET-MAD-S 1.6.0", "PET-OMat-S 1.0.0", "simple-dftd3 1.7"], "r²SCAN+rVV10": {"core_hours": 3503.99}, "rev-vdW-DF2": {"core_hours": 159.84}, "optB88-vdW": {"core_hours": 184.44}, "HSE06-D3(BJ)": {"core_hours": 7.78, "card_hours": 0.3}, "ωB97M-V": {"core_hours": 29.81, "card_hours": 0.62}, "searches, and other runs": {"core_hours": 914.15, "card_hours": 0.34}}}